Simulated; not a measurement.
{"formula": "Sr2BiV3O11", "space_group": "P-1", "property": "point defect", "of": {"defect": "Sr on Bi's site"}, "method": {"name": "r²SCAN supercell at one k-point, searched from several starting structures in PBEsol, corrected for its size, and set against HSE06's band edges", "program": "VASP 6.6.1, with our DFT code for the band edges and the permittivity, and pydefect 0.10.1 for the correction"}, "notes": ["Charges from +1 to −1 were calculated, in a supercell of 68 atoms whose images lie 9.7 Å apart. There, at one mean-value k-point, away from Γ, VASP relaxed nine defect structures with PBEsol, and then, with r²SCAN, the best at each charge that the defect held. A relaxation stops, often at its first step in the second functional, once it is predicted to gain under 4 meV more in the first or 8 meV in the second, and that gain is counted. One that runs out of steps may have up to 50 meV left. The size correction (after Kumagai and Oba) uses a static permittivity of 12.8 to 20.0 by axis.", "This Sr has no valence electron left to give once the defect's charge is −1, so at +1 the further holes are on the host's atoms. Only the nearest neighbours are listed, so longer bonds may be left out. In such a compound of Bi and V, HSE06's gap may be too wide as well as too narrow, and the levels' depths err with it. The edges' error also passes into the formation energies of charged states, and of those with a shallow or localised carrier."], "caution": "Some of these results are doubtful; see the notes after them.", "structure": {"cell": {"a": 6.984, "b": 7.009, "c": 10.225, "alpha": 98.87, "beta": 95.76, "gamma": 92.54}, "sites": [["Sr", "2i", 0.147, 0.2543, 0.4761], ["Sr", "2i", 0.1583, 0.6079, 0.8646], ["Bi", "2i", 0.3468, 0.076, 0.1406], ["V", "2i", 0.1392, 0.1114, 0.8351], ["V", "2i", 0.3423, 0.7634, 0.5391], ["V", "2i", 0.3683, 0.5769, 0.237], ["O", "2i", 0.0451, 0.0578, 0.2327], ["O", "2i", 0.084, 0.2584, 0.9726], ["O", "2i", 0.1634, 0.4655, 0.2633], ["O", "2i", 0.1861, 0.9139, 0.489], ["O", "2i", 0.2002, 0.2576, 0.7301], ["O", "2i", 0.1998, 0.6041, 0.5986], ["O", "2i", 0.3276, 0.7493, 0.1375], ["O", "2i", 0.3285, 0.9719, 0.8927], ["O", "2i", 0.4686, 0.1264, 0.3506], ["O", "2i", 0.4734, 0.6596, 0.4055], ["O", "2i", 0.4926, 0.4026, 0.1561]], "relaxed_in": "r²SCAN", "starting_structure": "a calculated one from the Materials Project"}, "values": {"host_band_gap_eV": 4.05, "stable_charges": null, "transition_levels": [{"charges": "0/-1", "above_valence_band_eV": null, "below_conduction_band_eV": null}], "formation_energy_with_fermi_level_at_valence_band_top_eV": {"0": null, "-1": 2.5}, "formation_energy_with_fermi_level_in_mid_gap_eV": 0.48, "growth_for_these_energies": {"favours_the_defect": "most", "chemical_potentials_from_elements_at_0_K_eV": {"Sr": -6.38, "Bi": -1.87}, "in_equilibrium_with": ["O₂ gas at 1000 K and 1 bar", "solid Sr₂V₂O₇ from the Materials Project"]}, "opposite_growth": {"chemical_potentials_from_elements_at_0_K_eV": {"Sr": -5.19, "Bi": 0.0}, "in_equilibrium_with": ["elemental Bi", "solid BiVO₄ from the Materials Project", "solid V₅O₉"], "adds_to_formation_energy_eV": 0.67}}, "ground_state": {"method": "r²SCAN", "program": "our DFT code", "energy_above_hull_meV_per_atom": 0, "magnetic_order": "none"}, "notes_on_the_results": {"notes": ["Aligned by the mean electrostatic potential, HSE06's valence-band top lies 0.52 eV below r²SCAN's, and its conduction-band bottom 0.50 eV above r²SCAN's, whose gap is 3.03 eV with the supercell's settings. These values leave out spin–orbit coupling, which narrows the ground state's gap by 0.09 eV. Unless it is said below, a deep level stays put while those edges move, so its depth changes by that edge's shift.", "The level (0/−1) isn't settled: at a charge of 0, the search for a trapped hole found only one that has at most a quarter of its orbital on any one atom, and whose depth this method can't give. Such a carrier can still be a small polaron that one atom shares with its neighbours. By r²SCAN or r²SCAN+rVV10, with the self-interaction taken out, most that we examined had over two thirds of their orbital on seven atoms.", "At a charge of −1, it has 7 O at 2.40 to 2.70 Å, where Bi had 7 O at 2.20 to 2.86 Å. At a charge of +1, it has 7 O at 2.40 to 2.77 Å, where Bi had 7 O at 2.20 to 2.86 Å.", "These further numbers aren't settled. At a charge of 0 the search for a trapped hole found one that is bound by 0.79 eV, but only 22% of it lies on its leading atom. The distortion that traps the hole costs 0.81 eV, so that its light would peak at 2.45 eV.", "At a charge of +1, but for the move of the valence-band top to HSE06's, holes are bound hardly more deeply than in the perfect crystal, if at all, and may lie on the host. So that charge isn't counted. Whether a charge more positive than 0 is stable isn't known, since that turns on an energy that this method can't give.", "These numbers aren't settled, and are only for information. The charges that came out stable are +1 and −1. With the Fermi level at the valence-band top, the formation energy came out at 0.63 eV at a charge of +1 and 2.36 eV or less at 0. A bound isn't a run's energy, but that of the next charge with a weakly bound carrier added. Counted from the valence-band top, the runs put the level (+1/−1) at 0.94 eV.", "O₂ is taken as no richer than at 1000 K and 1 bar, and all else is at 0 K. With the Fermi level less than 1.54 eV below the conduction-band bottom its energy is below zero, so it would form until it had pushed the Fermi level back.", "The remaining notes are on the crystal's structure and ground state.", "Without spin–orbit coupling, a wide gap in r²SCAN of an oxide of Bi is typically within about 10% of the measured edge of absorption."], "on_the_method": {"known_error": "This sort of defect wasn't checked systematically, but donors' levels deeper than 0.1 eV were 0.4 eV from measured ones on average, and anion vacancies' 0.6 eV; formation energies were 0.5 eV off for Schottky and Frenkel pairs, nearly all in halides, and a like calculation of neutral oxygen vacancies was 0.8 eV off."}}, "run_times": {"this_property": ["Our DFT code, r²SCAN single point (34 atoms, 24 k-points): 10 s on 16 vCPUs (AMD EPYC).", "Our DFT code, HSE06 single point with band energies (34 atoms, 12 k-points, bands at 2 k-points): 3.6 min on 16 vCPUs (AMD EPYC).", "Our DFT code, r²SCAN single point with band energies (34 atoms, 40 k-points, bands at 4 k-points): 15 s on 16 vCPUs (AMD EPYC).", "Our DFT code, r²SCAN DFPT Γ-point phonons, permittivity and Born charges with their ground state (34 atoms, 24 k-points, further k-points of its own for the field's response): 2.3 min on 16 vCPUs (Intel Xeon).", "pydefect, finite-size charge corrections, 15 runs: 2 to 5 s each on 4 vCPUs (AMD EPYC), summing to 44 s.", "Its runs, timed or not, include those on the perfect crystal, and any on an element, but not those behind its hull of competing phases."]}}